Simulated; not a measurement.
{"formula": "Ag4AuAl", "space_group": "Cmmm", "property": "relaxed structure and formation energy", "method": {"name": "r²SCAN", "program": "dft", "known_error": "On alloys and other crystals with few anions or none in our tests, it missed measured formation enthalpies by 0.05 eV per atom and volumes by 1.5% on average. Its competing phases and elements may have used any of our builds. Put on one zero, their energies agreed within 0.13 meV per atom in nine of ten, but about one magnetic run in fifty ended in another state."}, "notes": ["The values with spin–orbit coupling rest on a further run, with no atom moved. All the others leave it out.", "The hull is built from a list of measured and predicted phases of these elements, in the same method. Most of those were relaxed by a learned potential and then loosely by DFT, which in a few left the potential's cell as it was.", "In our tests the cohesive energies of 22 transition metals missed by 0.4 eV per atom on average, and a compound carries its elements' errors in proportion.", "The states at the Fermi level are averaged over about 0.1 eV.", "A label such as Ag1 counts that element's sites, in the structure's order.", "The formation energy is relative to fcc Ag, fcc Au and fcc Al.", "Our list of phases has no other structure of this formula, so none was compared."], "values": {"formation_energy_eV_per_atom": -0.086, "energy_above_hull_meV_per_atom": 56, "cohesive_energy_eV_per_atom": 3.17, "band_gap_eV": 0.0, "states_at_fermi_level_per_eV_per_atom": 0.27, "unenhanced_sommerfeld_coefficient_mJ_per_K2_per_mol_of_atoms": 0.63, "density_g_per_cm3": 10.75, "volume_Å3_per_atom": 16.87, "magnetic_order": "none", "formation_energy_with_spin_orbit_eV_per_atom": -0.092, "band_gap_with_spin_orbit_eV": 0.0, "states_at_fermi_level_with_spin_orbit_per_eV_per_atom": 0.27, "dimensions_of_bonding": 3, "is_polar": false, "nearest_neighbours_Å": {"Au–Al": 2.81, "Ag–Ag": 2.82}, "neighbours": {"Ag1": "8 Ag (4 at 2.82, 2 at 2.91 and 2 at 2.94 Å), 2 Au at 2.91 Å and 2 Al at 2.92 Å [cuboctahedron]", "Ag2": "8 Ag (4 at 2.82, 2 at 2.94 and 2 at 2.96 Å), 2 Al at 2.89 Å and 2 Au at 2.89 Å [cuboctahedron]", "Au": "4 Al at 2.81 Å and 8 Ag (4 at 2.89 and 4 at 2.91 Å) [cuboctahedron]", "Al": "4 Au at 2.81 Å and 8 Ag (4 at 2.89 and 4 at 2.92 Å) [cuboctahedron]"}, "shortest_distances_of_other_pairs_Å": {"Au–Au": 3.97, "Al–Al": 3.97}, "lowest_mixture_of_other_formulas": [{"formula": "Ag8Au", "space_group": "I4/mmm", "share_of_atoms": 0.75, "formation_energy_eV_per_atom": -0.03, "structure_is_from": "Alexandria"}, {"formula": "AuAl2", "space_group": "Fm-3m", "share_of_atoms": 0.25, "formation_energy_eV_per_atom": -0.483, "structure_is_from": "the Materials Project"}], "energy_above_that_mixture_meV_per_atom": 56}, "structure": {"cell": {"a": 3.973, "b": 12.774, "c": 3.989}, "sites": [["Ag", "4i", 0, 0.3333, 0], ["Ag", "4j", 0, 0.1639, 0.5], ["Au", "2a", 0, 0, 0], ["Al", "2c", 0.5, 0, 0.5]], "relaxed_in": "r²SCAN", "before_relaxation": {"source": "a calculated one from the Alexandria database", "space_group": "Cmmm", "cell": {"a": 3.616, "b": 13.317, "c": 4.356}, "sites": [["Ag", "4i", 0, 0.3323, 0], ["Ag", "4j", 0, 0.1618, 0.5], ["Au", "2a", 0, 0, 0], ["Al", "2c", 0.5, 0, 0.5]]}}, "notes_on_the_results": {"notes": ["DFT reaches this structure both by itself and after a learned potential has taken the relaxation's first steps. No distortion of lower symmetry was looked for, except any that an order of spins or orbitals brings, so the crystal may be unstable against one.", "No lower state came from starting with parallel or opposed spins."]}, "run_times": {"relaxation_and_ground_state": ["The learned potential PET-MAD, first guess at the structure, which DFT may not use (6 atoms): 10 s on 4 vCPUs (Intel Xeon).", "r²SCAN single point, 11 runs: from 7 s (6 atoms, 336 k-points, light settings) to 26 s (12 atoms, 162 k-points, spin-polarised, light settings) on 4 vCPUs (AMD EPYC), summing to 2.2 min.", "r²SCAN single point, 2 runs (12 atoms, spin-polarised, light settings): 11 s (192 k-points) and 12 s (168 k-points) on 16 vCPUs (AMD EPYC).", "r²SCAN relaxation, 3 runs (6 atoms): from 11 s (162 k-points, 5 steps) to 20 s (400 k-points, 6 steps) on 4 vCPUs (AMD EPYC), summing to 49 s.", "r²SCAN relaxation (6 atoms, 864 k-points, 5 steps): 9 s on 16 vCPUs (AMD EPYC).", "r²SCAN single point with band energies (6 atoms, 400 k-points, bands at 352 k-points): 10 s on 16 vCPUs (AMD EPYC).", "r²SCAN single point with density of states (6 atoms, 300 k-points, 2,400-point k-mesh for the density of states): 9 s on 16 vCPUs (AMD EPYC).", "r²SCAN+SOC single point with density of states (6 atoms, 300 k-points, 2,400-point k-mesh for the density of states): 25 s on 16 vCPUs (AMD EPYC).", "Together these used 33 vCPU-minutes."]}}